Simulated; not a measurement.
{"formula": "Y2TiGe2", "space_group": "P4/mbm", "property": "Bader charges", "method": {"name": "r²SCAN, with Bader's analysis of the density", "program": "our DFT code", "known_error": "In our tests on over 100 crystals, our DFT code's and VASP's mean charges of an element differed by 0.01 e in the median, and by about 0.3 e at most, in perchlorates, where our DFT code's match a calculation with all the electrons."}, "notes": ["A Bader charge is not an oxidation state: in a salt it's usually smaller, and in an alloy it also counts how the atoms share the space.", "Our own script averages the atoms' charges, and gives any maximum of the density on a bond between two like atoms of a non-metal or metalloid to those atoms.", "Electrons between the atoms, as in an electride, count as an atom's unless the density has a maximum there.", "The remaining notes are on the crystal's structure and ground state.", "r²SCAN can give a metal moments that are too large, or that the real one lacks, and can choose the wrong order."], "values": {"mean_charges_e": {"Y": 1.53, "Ti": 0.5, "Ge": -1.78}, "mean_basin_volumes_Å3": {"Y": 16.7, "Ti": 19.7, "Ge": 28.2}}, "structure": {"cell": {"a": 7.179, "c": 4.25}, "sites": [["Y", "4g", 0.1777, 0.6777, 0], ["Ti", "2b", 0, 0, 0.5], ["Ge", "4h", 0.3739, 0.8739, 0.5]], "relaxed_in": "r²SCAN", "starting_structure": "a calculated one from the Alexandria database"}, "ground_state": {"method": "r²SCAN", "program": "our DFT code", "energy_above_hull_meV_per_atom": 79, "magnetic_order": "antiferromagnetic"}, "run_times": {"this_property": ["Our DFT code, r²SCAN single point with Bader charges (20 atoms, 200 k-points, spin-polarised): 42 s on 16 vCPUs (Intel Xeon)."]}}